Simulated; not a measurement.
{"material": "amorphous SiO₂/largely crystalline HfO₂ with an oxide layer of 50% Al and 50% Hg", "family": "dipole layers between amorphous silica and largely crystalline hafnia", "design": {"dopant": "Hg", "codopant": "Al", "share": 50}, "added_cations_1e14_per_cm2": {"Al": 3.63, "Hg": 3.63}, "method": "Learned potentials made this structure. NEP89 quenched the two films, and PET-MAD relaxed them, and then, with every mass set to 25 u, melted the middle of the stack at 5000 K, held it at 3200 K for 4.5 ps, cooled it to 1400 K in 9 ps and then to 100 K, and relaxed it. r²SCAN at 500 eV (PAW, Γ point, dipole correction) then relaxed it for up to 12 steps, towards 0.12 eV/Å. Atoms tagged 0 stayed where the potentials put them, and those tagged 2 moved as one body. The undoped stacks' and crystalline oxides' values were calculated beforehand in the DFT code, with the same PAW files. A threshold shift is the vacuum step of a blank, which is the same stack with a layer of HfO₂, less this stack's.", "check_against_measurements": "This method missed its check: for six elements, differences between mean shifts were 0.32 V off, where 0.25 was allowed and predicting no change gives 0.44. That supports a large change's direction, and not its size. The other quantities are unchecked. Measured with Al alone, in other stacks: +40 mV for each 10¹⁴/cm² (Suarez-Segovia et al., IEEE Electron Device Letters), and +0.12 V for 0.56 nm of its oxide (Zheng et al., IEEE Transactions on Electron Devices, 2022). No measured shift was compared for Hg.", "limits": "There is no silicon channel, gate metal or fixed charge, and the layer was put at the interface by hand. The potentials have no explicit long-range electrostatics. PET-MAD's energies favour large dipoles more than r²SCAN's do, so it probably exaggerates differences between layers. The slab's free faces can set its gap. The melt's height is fixed by an assumed volume for each oxide, which the added thickness mostly repeats.", "note": "This is one small glass. Its step scatters from glass to glass by 0.6 to 1.2 V, depending on the layer, so only the mean of many is a prediction. A state's shares are as the DFT code divides it among the atoms, and another division would give other shares.", "zero_of_the_shifts": "The blank only adds HfO₂ to HfO₂, which should shift nothing, yet its vacuum step lies 0.26 ± 0.05 V from that of the stack with no layer, for an unknown cause. So the zero of these shifts is unsure by about that much, and those from the blank were mostly more negative than the measured ones.", "threshold_shift_of_all_cells_V": {"mean": -0.323, "standard_error": 0.075, "cells": 103, "mean_from_the_stack_with_no_layer": -0.052}, "r2SCAN": {"vacuum_step_hafnia_less_silica_eV": -1.732, "slab_gap_eV": 1.923, "highest_filled_state_shares": {"O": 0.91, "Si": 0.0, "Hf": 0.02, "Hg": 0.05, "Al": 0.01}, "lowest_empty_state_shares": {"O": 0.48, "Si": 0.03, "Hf": 0.02, "Hg": 0.46, "Al": 0.01}, "threshold_shift_V": 0.088, "largest_force_left_eV_per_angstrom": 0.671, "dopants": {"Al": {"effective_coordination_number": 4.06, "oxygen_bond_angstrom": 1.788, "share_of_its_oxygens_on_Si": 0.33, "share_of_its_oxygens_on_Hf": 0.67}, "Hg": {"effective_coordination_number": 2.38, "oxygen_bond_angstrom": 2.106, "share_of_its_oxygens_on_Si": 0.5, "share_of_its_oxygens_on_Hf": 0.5}}, "Si_O_Si_bridges": 43, "oxygens_on_one_Si": 10, "O_O_bonds": 0}, "structure_from_the_learned_potentials": {"cell_angstrom": [10.5, 10.5, 29.0], "elements": "O Si Si O O Si Si O O Si O O Si O O O O O Si O O O O O O O O O Si O O Si O O O Si Si O O O Si O O O Si O O Si O O Si Si Si O Si O O O O Si O O Si Si Si O Si Si O O O O O O Hf O Hf Hf O O O O Hf Hf O Hf O O O O O O Hf Hf O O Hf Hf O O Hf O O Hf Hf O O O O Hf Hf O O Hf O O Hf O O O O O Hf O O Hf O Hf O Hf O O O O Hf O O O Hf O O O O Hf O O Hg O Al O O Hg O O Al Al O Hg O Al Hg O", "tags": "011101000001011010001111010101010000000011110111101000111001010111011001112211222121221112221211221122122221111211211122121212111222221211221121111111111111111111", "positions_angstrom": [[0.079, 10.281, 7.831], [7.82, 2.494, 11.862], [7.822, 4.269, 14.259], [0.668, 3.85, 9.999], [1.404, 2.57, 7.627], [6.669, 3.177, 9.277], [5.028, 10.358, 7.195], [2.867, 2.865, 5.517], [10.083, 4.404, 7.851], [9.795, 4.608, 6.239], [2.537, 8.238, 8.599], [7.897, 2.686, 10.242], [1.362, 2.436, 6.006], [3.26, 0.206, 15.286], [4.477, 0.196, 11.168], [9.0, 10.304, 5.672], [8.978, 8.147, 11.628], [5.268, 10.115, 8.774], [1.043, 3.939, 8.427], [8.203, 4.44, 5.888], [8.706, 9.158, 9.226], [6.099, 5.968, 11.669], [1.363, 1.662, 11.984], [0.718, 8.904, 10.33], [4.459, 1.349, 6.892], [10.403, 10.116, 12.479], [0.972, 0.906, 5.615], [7.418, 7.113, 9.776], [0.024, 10.211, 6.193], [8.921, 5.306, 10.85], [4.045, 9.175, 6.662], [5.095, 1.685, 11.367], [6.815, 3.069, 7.671], [0.403, 8.743, 5.672], [2.076, 5.134, 8.032], [9.358, 0.05, 8.883], [3.682, 5.298, 8.254], [0.218, 3.483, 5.479], [10.279, 6.094, 5.789], [7.656, 1.917, 5.552], [7.299, 5.724, 10.593], [0.922, 7.714, 12.674], [5.382, 6.25, 17.384], [0.688, 5.083, 12.285], [0.621, 7.326, 6.412], [3.915, 5.446, 9.826], [6.535, 1.549, 12.133], [5.176, 9.499, 10.312], [4.466, 8.112, 10.594], [2.228, 7.192, 6.202], [0.008, 8.67, 11.791], [4.264, 2.882, 6.363], [7.805, 0.562, 6.417], [8.265, 0.832, 7.962], [10.407, 1.054, 11.699], [5.374, 2.41, 9.912], [6.672, 4.757, 9.471], [6.435, 10.212, 6.413], [4.238, 3.925, 7.62], [1.601, 6.261, 12.944], [4.31, 6.599, 7.5], [0.863, 6.421, 10.169], [3.308, 7.849, 7.21], [0.05, 5.15, 10.803], [1.124, 7.748, 9.272], [9.95, 0.856, 10.141], [7.058, 3.302, 6.1], [7.922, 8.468, 10.433], [3.166, 6.267, 12.482], [5.545, 3.432, 5.483], [0.199, 7.421, 7.997], [9.22, 1.919, 12.376], [9.886, 8.972, 17.936], [10.414, 6.039, 17.602], [4.372, 3.882, 21.996], [0.49, 3.884, 23.47], [5.749, 9.33, 19.407], [10.107, 6.426, 15.553], [5.787, 5.636, 21.513], [3.258, 5.631, 21.708], [2.932, 0.38, 23.518], [7.566, 8.62, 18.911], [7.036, 2.13, 23.096], [8.71, 6.998, 18.378], [8.509, 5.632, 21.708], [7.036, 9.13, 23.096], [6.55, 5.022, 14.918], [1.175, 2.43, 17.47], [3.35, 7.817, 15.933], [8.181, 7.38, 23.52], [5.741, 3.884, 23.468], [5.785, 2.134, 21.51], [0.977, 5.621, 19.381], [1.787, 9.129, 23.097], [3.939, 1.853, 17.739], [9.946, 3.966, 19.834], [1.786, 5.63, 23.098], [4.373, 7.382, 21.997], [9.65, 0.264, 19.844], [6.531, 2.833, 17.734], [1.786, 2.131, 23.096], [0.491, 0.384, 23.469], [2.139, 9.186, 17.77], [9.624, 3.881, 21.996], [9.623, 7.383, 21.996], [0.49, 7.386, 23.472], [0.536, 2.135, 21.512], [7.558, 5.65, 19.188], [6.013, 0.454, 15.552], [5.676, 5.615, 19.274], [3.363, 7.576, 17.922], [3.259, 9.13, 21.708], [4.836, 3.882, 19.823], [7.266, 1.662, 16.337], [8.182, 0.38, 23.518], [2.596, 5.694, 17.871], [4.814, 9.36, 15.631], [9.971, 7.304, 19.944], [2.931, 7.378, 23.52], [3.258, 2.133, 21.707], [6.89, 0.521, 18.988], [8.508, 9.132, 21.708], [2.165, 0.674, 17.116], [2.932, 3.88, 23.521], [8.608, 0.286, 16.915], [9.622, 0.382, 21.995], [4.503, 0.327, 19.923], [5.412, 2.032, 19.159], [4.859, 9.141, 17.625], [4.372, 0.382, 21.995], [5.74, 0.386, 23.469], [0.538, 5.636, 21.513], [8.509, 2.132, 21.706], [5.74, 7.385, 23.471], [0.824, 9.185, 19.388], [0.537, 9.135, 21.512], [8.114, 6.717, 16.496], [2.008, 3.905, 19.719], [7.037, 5.63, 23.097], [5.787, 9.134, 21.513], [4.741, 7.423, 19.748], [8.034, 2.852, 15.035], [8.182, 3.88, 23.52], [0.738, 2.455, 19.404], [9.117, 5.208, 14.396], [5.929, 7.893, 15.04], [4.195, 3.836, 13.768], [6.717, 9.427, 10.87], [8.496, 10.187, 18.631], [4.039, 2.443, 12.297], [1.358, 6.053, 14.553], [2.306, 0.863, 13.583], [1.631, 0.557, 19.236], [7.537, 3.858, 12.702], [9.918, 9.692, 16.247], [6.478, 6.476, 15.898], [0.671, 0.295, 15.945], [3.679, 5.878, 15.155], [9.89, 8.306, 15.238], [4.435, 6.449, 11.163], [3.27, 3.8, 17.44], [1.976, 7.445, 19.554]]}, "structure_after_r2SCAN": {"cell_angstrom": [10.5, 10.5, 29.0], "elements": "O Si Si O O Si Si O O Si O O Si O O O O O Si O O O O O O O O O Si O O Si O O O Si Si O O O Si O O O Si O O Si O O Si Si Si O Si O O O O Si O O Si Si Si O Si Si O O O O O O Hf O Hf Hf O O O O Hf Hf O Hf O O O O O O Hf Hf O O Hf Hf O O Hf O O Hf Hf O O O O Hf Hf O O Hf O O Hf O O O O O Hf O O Hf O Hf O Hf O O O O Hf O O O Hf O O O O Hf O O Hg O Al O O Hg O O Al Al O Hg O Al Hg O", "tags": "011101000001011010001111010101010000000011110111101000111001010111011001112211222121221112221211221122122221111211211122121212111222221211221121111111111111111111", "positions_angstrom": [[0.079, 10.281, 7.831], [8.018, 2.593, 11.847], [8.23, 4.67, 14.139], [0.668, 3.833, 9.996], [1.404, 2.57, 7.627], [6.783, 3.264, 9.259], [5.028, 10.358, 7.195], [2.867, 2.865, 5.517], [10.083, 4.404, 7.851], [9.795, 4.608, 6.239], [2.537, 8.238, 8.599], [8.026, 2.79, 10.231], [1.362, 2.436, 6.006], [3.932, 0.759, 15.109], [4.57, 0.452, 11.213], [9.0, 10.304, 5.672], [8.996, 8.287, 11.709], [5.268, 10.115, 8.774], [1.043, 3.939, 8.427], [8.203, 4.44, 5.888], [8.706, 9.163, 9.255], [6.127, 5.917, 11.666], [1.513, 1.707, 11.876], [0.722, 8.888, 10.329], [4.459, 1.349, 6.892], [10.601, 10.152, 12.496], [0.972, 0.906, 5.615], [7.327, 7.253, 9.935], [0.024, 10.211, 6.193], [9.011, 5.444, 10.832], [4.045, 9.175, 6.662], [5.222, 1.926, 11.434], [6.815, 3.069, 7.671], [0.403, 8.743, 5.672], [2.076, 5.134, 8.032], [9.358, 0.05, 8.883], [3.682, 5.298, 8.254], [0.218, 3.483, 5.479], [10.279, 6.094, 5.789], [7.656, 1.917, 5.552], [7.396, 5.79, 10.581], [0.964, 7.647, 12.628], [5.768, 6.721, 17.154], [0.787, 5.012, 12.24], [0.621, 7.326, 6.412], [3.976, 5.478, 9.81], [6.677, 1.747, 12.179], [5.208, 9.686, 10.361], [4.518, 8.283, 10.739], [2.228, 7.192, 6.202], [0.067, 8.706, 11.809], [4.264, 2.882, 6.363], [7.805, 0.562, 6.417], [8.265, 0.832, 7.962], [10.566, 1.066, 11.666], [5.477, 2.592, 9.969], [6.825, 4.857, 9.414], [6.435, 10.212, 6.413], [4.238, 3.925, 7.62], [1.653, 6.192, 12.891], [4.31, 6.599, 7.5], [0.976, 6.413, 10.167], [3.308, 7.849, 7.21], [0.124, 5.164, 10.764], [1.131, 7.752, 9.254], [9.976, 0.832, 10.156], [7.058, 3.302, 6.1], [7.931, 8.602, 10.524], [3.29, 6.22, 12.387], [5.545, 3.432, 5.483], [0.199, 7.421, 7.997], [9.375, 1.938, 12.371], [10.523, 9.548, 17.757], [10.85, 6.552, 17.371], [4.962, 4.458, 21.766], [1.08, 4.46, 23.241], [6.339, 9.892, 19.167], [10.422, 6.859, 15.394], [6.378, 6.212, 21.284], [3.848, 6.207, 21.478], [3.522, 0.956, 23.289], [8.18, 9.265, 18.7], [7.626, 2.706, 22.867], [9.245, 7.607, 18.177], [9.099, 6.208, 21.479], [7.627, 9.706, 22.867], [6.78, 5.396, 14.664], [1.648, 2.852, 17.239], [3.869, 8.496, 15.67], [8.771, 7.956, 23.291], [6.331, 4.46, 23.239], [6.375, 2.71, 21.281], [1.48, 6.081, 19.144], [2.377, 9.705, 22.868], [4.494, 2.445, 17.499], [10.486, 4.528, 19.587], [2.377, 6.206, 22.869], [4.963, 7.958, 21.768], [10.214, 0.972, 19.604], [7.043, 3.595, 17.649], [2.376, 2.707, 22.867], [1.081, 0.96, 23.24], [2.814, 9.71, 17.605], [10.214, 4.457, 21.767], [10.213, 7.959, 21.767], [1.08, 7.962, 23.243], [1.126, 2.711, 21.283], [8.104, 6.294, 19.004], [6.699, 1.084, 15.41], [6.241, 6.152, 19.084], [3.938, 8.026, 17.683], [3.849, 9.706, 21.479], [5.317, 4.474, 19.629], [7.858, 2.22, 16.44], [8.772, 0.956, 23.289], [3.03, 6.218, 17.484], [5.492, 10.024, 15.443], [10.538, 7.861, 19.701], [3.521, 7.954, 23.291], [3.848, 2.709, 21.478], [7.451, 1.15, 18.509], [9.098, 9.708, 21.479], [2.781, 1.214, 16.968], [3.523, 4.456, 23.292], [9.319, 0.864, 16.688], [10.212, 0.958, 21.766], [5.127, 0.891, 19.677], [5.944, 2.65, 18.988], [5.495, 9.628, 17.374], [4.962, 0.958, 21.766], [6.33, 0.962, 23.24], [1.128, 6.212, 21.284], [9.099, 2.708, 21.477], [6.33, 7.961, 23.242], [1.479, 9.657, 19.187], [1.127, 9.711, 21.283], [8.481, 7.116, 16.314], [2.513, 4.4, 19.381], [7.627, 6.206, 22.868], [6.377, 9.71, 21.284], [5.336, 7.99, 19.484], [8.575, 3.471, 15.125], [8.773, 4.456, 23.291], [1.198, 2.915, 19.168], [9.308, 5.822, 14.085], [6.346, 8.325, 14.774], [5.352, 4.293, 13.492], [6.748, 9.609, 10.927], [9.131, 10.788, 18.403], [4.33, 2.859, 12.438], [1.634, 6.098, 14.495], [2.564, 1.135, 13.532], [2.231, 1.073, 19.041], [7.837, 3.999, 12.694], [10.574, 10.208, 16.054], [6.84, 6.942, 15.726], [1.394, 0.685, 15.637], [4.002, 7.269, 14.086], [10.39, 8.742, 15.155], [4.551, 6.552, 11.0], [3.761, 4.357, 17.19], [2.57, 7.901, 19.3]]}, "run_times": ["melt and quench of 2 cells with the learned potential PET-MAD, 64 runs (162 atoms): 2,296 to 6,358 s each on 4 vCPUs (AMD EPYC, Intel Xeon).", "r²SCAN relaxation, 126 runs (162 atoms): 115 to 1,462 s each on 16 vCPUs (AMD EPYC, Intel Xeon).", "HSE06 single point, 4 runs (162 atoms): 617 to 666 s each on 16 vCPUs (AMD EPYC)."]}